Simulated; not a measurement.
{"formula": "CsYCoCl6", "space_group": "C2", "property": "effective masses", "method": {"name": "r²SCAN+U+rVV10 without spin–orbit coupling or phonons, as the bare bands' conductivity masses, averaged over each edge's carriers at 300 K", "program": "The DFT code and BoltzTraP2 26.3.1"}, "notes": ["A carrier's mass is the harmonic mean over directions.", "The distance to the next band is the least at one k-point, among the states within 0.1 eV of the edge.", "A density-of-states mass is that of one band with both spins which would hold as many carriers.", "The moments are held in their order, which a real crystal may have lost at 300 K. Another order, even of nearly the same energy, can halve or double a heavy mass.", "Values are capped at 50 mₑ. A heavier mass is only rough, and the interpolation's noise can make it far too light.", "These masses can depend strongly on the U, and with the same U two codes differed by a quarter in one of our tests. Real carriers in such a crystal may hop as small polarons, which are left out.", "Coordinates of k are in the reciprocal axes of the conventional cell.", "The remaining notes are on the crystal's structure and ground state.", "The crystal's structure is within 0.1 Å of space group P312.", "In our tests on five chlorides and bromides, the gap in r²SCAN with a U was up to 1.5 eV too narrow.", "r²SCAN+U+rVV10 can choose the wrong magnetic order, or give one to a crystal that really has none.", "With a U, an order of the d orbitals can distort a crystal far more than it really does."], "caution": "Some of these results are doubtful; see the notes after them.", "values": {"electron_mass_mₑ": "over 50", "electron_masses_by_direction_mₑ": {"along b": 29, "at 4° from a": 49, "at 4° from the normal to the ab plane": "over 50"}, "electron_density_of_states_mass_mₑ": 11, "effective_density_of_conduction_states_at_300_K_per_cm3": 9.7e+20, "conduction_bottom_at": "zone-boundary point k = (0, 1, 0)", "distance_to_the_next_conduction_band_of_its_spin_eV": 0.61, "distance_to_the_conduction_bottom_of_the_other_spin_eV": 1.6, "hole_mass_mₑ": 8.5, "hole_masses_by_direction_mₑ": {"along b": 6.5, "at 12° from the normal to the bc plane": 8.3, "at 12° from c": 12}, "hole_density_of_states_mass_mₑ": 6.5, "effective_density_of_valence_states_at_300_K_per_cm3": 4.2e+20, "valence_top_at": "near k = (0.01, 0, 0.11)", "distance_to_the_next_valence_band_of_its_spin_eV": 0.0, "distance_to_the_valence_top_of_the_other_spin_eV": 0.07}, "structure": {"cell": {"a": 6.581, "b": 11.46, "c": 7.728, "beta": 90.01}, "sites": [["Cs", "2a", 0, 0, 0], ["Y", "2b", 0, 0.6661, 0.5], ["Co", "2b", 0, 0.3335, 0.5], ["Cl", "4c", 0.1253, 0.4902, 0.3084], ["Cl", "4c", 0.1679, 0.1889, 0.3123], ["Cl", "4c", 0.1978, 0.8207, 0.3117]], "relaxed_in": "r²SCAN+U+rVV10 (U = 2.3 eV on Co)", "starting_structure": "a calculated one from the Alexandria database"}, "ground_state": {"method": "r²SCAN+U+rVV10", "program": "dft", "energy_above_hull_meV_per_atom": 53, "magnetic_order": "ferromagnetic", "kind_of_order_is_decided_in_this_method": false}, "notes_on_the_results": {"notes": ["Electrons, whose edge lies at the zone-boundary point k = (0, 1, 0): 29.2 mₑ along b, 49.2 at 4° from a and 480 at 4° from the normal to the ab plane, with a harmonic mean of 53. Their density-of-states mass, that of one band with both spins which would hold as many carriers as all their valleys do, is 11.4 mₑ. At the edge's own wavevector, the next band of its spin lies 0.74 eV higher. Among the states within 0.1 eV of the edge, that vertical distance falls to about 0.61 eV. The other spin's edge lies about 1.60 eV higher.", "The remaining notes are on the crystal's structure and ground state.", "The crystal's relaxation began in space group P312 with 9 atoms in the primitive cell, and didn't keep that symmetry.", "The magnetic order is undecided, since the lowest states are too close to rank with confidence."], "on_the_method": {"known_error": "We have no test on magnets or on bands as narrow as its electrons' and holes', whose masses depend strongly on the functional and the U, and whose real carriers often hop as small polarons."}}, "run_times": {"this_property": ["r²SCAN+U+rVV10 single point with band energies, 6 runs (9 atoms, 180 k-points, spin-polarised): from 20 s (bands at 1 k-point) to 69 s (bands at 320 k-points) on 16 vCPUs (Intel Xeon), summing to 4.6 min.", "BoltzTraP2, band interpolation and Boltzmann transport (9 atoms, 7 bands, 367 irreducible k-points): 6 s on 4 vCPUs (Intel Xeon).", "Together these used 74 vCPU-minutes."]}}